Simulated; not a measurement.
{"formula": "LaMg4Ni2", "space_group": "P4_2/mnm", "property": "Bader charges", "method": {"name": "r²SCAN, with Bader's analysis of the density", "program": "our DFT code", "known_error": "In our tests on over 100 crystals, our DFT code's and VASP's mean charges of an element differed by 0.01 e in the median, and by about 0.3 e at most, in perchlorates, where our DFT code's match a calculation with all the electrons."}, "notes": ["A Bader charge is not an oxidation state: in a salt it's usually smaller, and in an alloy it also counts how the atoms share the space.", "Our own script averages the atoms' charges, and gives any maximum of the density on a bond between two like atoms of a non-metal or metalloid to those atoms.", "Electrons between the atoms, as in an electride, count as an atom's unless the density has a maximum there."], "structure": {"cell": {"a": 8.773, "c": 3.641}, "sites": [["La", "2a", 0, 0, 0], ["Mg", "8i", 0.1658, 0.6008, 0], ["Ni", "4f", 0.3242, 0.3242, 0]], "relaxed_in": "r²SCAN", "starting_structure": "a calculated one from the Alexandria database"}, "values": {"mean_charges_e": {"La": 1.14, "Mg": 1.23, "Ni": -3.04}, "mean_basin_volumes_Å3": {"La": 24.2, "Mg": 9.4, "Ni": 39.1}}, "ground_state": {"method": "r²SCAN", "program": "our DFT code", "energy_above_hull_meV_per_atom": 46, "magnetic_order": "none"}, "run_times": {"this_property": ["Our DFT code, r²SCAN single point with Bader charges (14 atoms, 288 k-points): 43 s on 4 vCPUs (AMD EPYC)."]}}